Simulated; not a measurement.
{"material": "amorphous Si₆₈Sc₂₃La₉ oxide", "family": "silicate, aluminate and oxynitride glasses", "design": {"Al": 0, "Mg": 0, "Sr": 0, "La": 9, "Y": 0, "Sc": 23, "Ta": 0, "Ti": 0, "nitrogen": 0}, "nominal_atomic_percent": {"Si": 23.94, "Sc": 8.1, "La": 3.17, "O": 64.79}, "method": "A learned potential (a NEP fitted to r²SCAN) cooled 16 melts of about 401 atoms from 3926 K at 7 K/ps in LAMMPS. Anions were kept from pairing in the melts, and any percentage of N in the name is of the anions. The densities and neighbours are the potential's, at 300 K, over the 16 that stayed amorphous. The mean coordination counts the anions around a cation, which lie within 3.2 Å of La, 2.75 Å of Sc and 2.1 Å of Si. The neighbours are counted in the same way. The rest are means over small cells, which the potential quenched faster. r²SCAN in the DFT code relaxed the atoms without spin, in a cell whose volume the potential had set, and HSE06 was run on the result. A gap lies between a cell's highest filled and lowest empty levels at Γ, so tail and defect states count. The formation energy is from the elements' crystals and O₂ and N₂ molecules, with no correction. The quench is many orders of magnitude faster than any real melt's, and the glass has no hydrogen or pores, so a deposited film may be denser or lighter. This composition may crystallise or unmix when it is really melted.", "check_against_measurements": {"summary": "This method's density was compared with 56 measurements on bulk silicate, aluminate and oxynitride glasses, of which 23 were new after the potential's last refit. It was 4% low on average and 11% low at worst, in the only glass with Ta, and a change between two glasses was off by 3.7% (root mean square). Only one glass had Ti, and every one with nitrogen also had Mg, Sr, Sc, Y or La. The number density is the same quantity over the known mean mass, so it has the same errors. No deposited film was compared, and nor was any gap, formation energy or coordination number.", "properties": {"density": {"bar": "met", "least_change_taken_as_resolved": "8%"}, "number density": {"bar": "met", "least_change_taken_as_resolved": "8%"}}}, "density_g_per_cm3": {"mean": 2.913, "standard_error": 0.013}, "atoms_per_nm3": {"mean": 69.821, "standard_error": 0.295}, "mean_coordination": {"mean": 4.611, "standard_error": 0.014}, "formation_energy_ev_per_atom": {"mean": -3.143, "standard_error": 0.013}, "r2scan_gap_ev": {"mean": 4.123, "standard_error": 0.276}, "hse06_gap_ev": {"mean": 5.669, "standard_error": 0.141}, "each_glass_density_g_per_cm3": [2.837, 2.851, 2.835, 2.954, 2.836, 2.987, 2.945, 2.904, 2.894, 2.925, 2.967, 2.939, 2.905, 3.01, 2.921, 2.902], "neighbours": {"La": {"O": {"number": 7.025, "distance_angstrom": 2.584}}, "Sc": {"O": {"number": 5.468, "distance_angstrom": 2.142}}, "Si": {"O": {"number": 4.003, "distance_angstrom": 1.63}}}, "small_cells": {"asked": 6, "relaxed": 6, "with_hse06": 6, "whose_relaxation_ended_early": 0, "with_crystalline_order": 0}, "run_times": ["a learned potential's quench at 7 K/ps in LAMMPS, 4 melts to a run, 4 runs (398 to 403 atoms): 4,581 to 5,347 s each on 4 vCPUs (AMD EPYC).", "a learned potential's quench of 6 small cells in LAMMPS (82 atoms): 272 s on 4 vCPUs (AMD EPYC).", "r²SCAN relaxation, 6 runs (77 to 82 atoms): 28 to 110 s each on 16 vCPUs (AMD EPYC, Intel Xeon).", "r²SCAN single point, 6 runs (77 to 82 atoms): 5 to 13 s each on 16 vCPUs (AMD EPYC, Intel Xeon).", "HSE06 single point, 6 runs (77 to 82 atoms): 12 to 30 s each on 16 vCPUs (AMD EPYC, Intel Xeon)."]}